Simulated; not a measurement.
{"formula": "BaNiF5", "space_group": "Immm", "property": "Bader charges", "method": {"name": "r²SCAN+U (U = 2.4 eV on Ni), with Bader's analysis of the density", "program": "our DFT code", "known_error": "In our tests on over 100 crystals, our DFT code's and VASP's mean charges of an element differed by 0.01 e in the median, and by about 0.3 e at most, in perchlorates, where our DFT code's match a calculation with all the electrons."}, "notes": ["Sites are numbered by element in the order of the structure's list, and are given only where an element's atoms differ by 0.05 e or more.", "A Bader charge is not an oxidation state: in a salt it's usually smaller, and in an alloy it also counts how the atoms share the space.", "Our own script averages the atoms' charges, and gives any maximum of the density on a bond between two like atoms of a non-metal or metalloid to those atoms.", "The remaining notes are on the crystal's structure and ground state.", "In our tests on five chlorides and bromides, the gap in r²SCAN with a U was up to 1.5 eV too narrow. We have tested no fluoride, whose gap may be several eV too narrow.", "r²SCAN+U can choose the wrong magnetic order, or give one to a crystal that really has none."], "caution": "The crystal's structure or ground state is in some doubt; see the notes after the results.", "values": {"mean_charges_e": {"Ba": 1.77, "Ni": 1.71, "F": -0.69}, "charges_of_unlike_sites_e": {"F1": -0.77, "F2": -0.68}, "mean_basin_volumes_Å3": {"Ba": 22.6, "Ni": 7.2, "F": 12.8}}, "structure": {"cell": {"a": 4.229, "b": 5.555, "c": 8.004}, "sites": [["Ba", "2a", 0, 0, 0], ["Ni", "2c", 0.5, 0.5, 0], ["F", "2d", 0.5, 0, 0.5], ["F", "8l", 0, 0.2355, 0.3472]], "relaxed_in": "r²SCAN+U (U = 2.4 eV on Ni)", "starting_structure": "a calculated one from the Alexandria database"}, "ground_state": {"method": "r²SCAN+U", "program": "our DFT code", "energy_above_hull_meV_per_atom": 31, "magnetic_order": "antiferromagnetic"}, "notes_on_the_results": {"notes": ["The remaining notes are on the crystal's structure and ground state.", "The crystal's relaxation moved far from the starting structure.", "The crystal's relaxation began in space group C2/c with 14 atoms in the primitive cell, and ended within 0.03 Å of the higher symmetry of space group Immm.", "The crystal lies 31 meV per atom above another structure of this formula, one built by analogy with a form of BaMnF₅, in space group P2_12_12_1."]}, "run_times": {"this_property": ["Our DFT code, r²SCAN+U single point with Bader charges (14 atoms, 196 k-points, spin-polarised): 46 s on 16 vCPUs (AMD EPYC)."]}}